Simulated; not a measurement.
{"formula": "Ba3CaNb2O9", "space_group": "P-3m1", "property": "phonon spectrum", "method": {"name": "harmonic phonons by finite displacements in r²SCAN", "program": "Our DFT code for the forces and phonopy 4.13 for the interpolation, with our own scripts for the force constants and sums", "known_error": "In our tests of r²SCAN, 11 of 136 crystals with a measured structure had an imaginary mode, and in 7 crystals whose lowest mode was at 20i to 73i cm⁻¹, VASP's lay within 9 cm⁻¹ of it."}, "notes": ["The force constants are from frozen waves at 4 distinct wavevectors, on a superlattice that is at least 11 Å across.", "The LO–TO splitting is from Born charges and ε∞ found by perturbation theory in our DFT code with r²SCAN.", "The optical frequencies at Γ are without the shift of the longitudinal modes.", "The zone's boundary is listed only where a wave doubles the cell.", "The dispersion's lines are in the reciprocal axes of the conventional cell, and run from Γ up to the wave that doubles the primitive cell. A point with * is interpolated, which is least sure for the lowest branches, and can make a real mode imaginary. At ζ = 0 the longitudinal modes have their shift for that direction.", "A negative frequency is an imaginary one.", "The remaining notes are on the crystal's structure and ground state.", "In a wide-gap oxide of Ti, V, Nb, Ta, Mo or W, the gap in r²SCAN is typically 0 to 15% below the measured edge of absorption, by our tests."], "caution": "Some of these results are doubtful; see the notes after them.", "values": {"has_imaginary_modes": true, "most_imaginary_frequency_cm-1": -56, "most_imaginary_at": "A", "highest_frequency_cm-1": 827, "optical_frequencies_at_gamma_cm-1": [64, 77, 77, 80, 82, 83, 83, 96, 96, 100, 109, 109, 111, 119, 119, 155, 155, 214, 214, 225, 249, 254, 276, 276, 292, 292, 317, 346, 346, 386, 386, 401, 405, 476, 476, 537, 611, 611, 618, 618, 804, 818], "highest_longitudinal_frequency_at_gamma_cm-1": 820, "frequencies_at_zone_boundary_cm-1": {"A": [-56, -54, -54, 63, 63, 67, 67, 78, 98, 98, 101, 105, 112, 112, 134, 134, 134, 153, 175, 175, 195, 222, 239, 239, 250, 250, 300, 300, 328, 336, 336, 383, 390, 390, 402, 418, 475, 475, 607, 607, 622, 622, 684, 808, 827], "M": [50, 68, 72, 72, 77, 79, 81, 83, 88, 102, 134, 135, 136, 141, 145, 167, 180, 180, 183, 195, 201, 212, 238, 249, 259, 299, 300, 309, 325, 330, 340, 369, 370, 414, 420, 426, 469, 481, 509, 611, 619, 633, 762, 794, 799], "L": [73, 74, 74, 74, 77, 83, 84, 88, 94, 118, 120, 123, 125, 145, 153, 156, 165, 169, 190, 200, 201, 233, 244, 245, 267, 293, 299, 309, 314, 319, 338, 355, 357, 408, 420, 433, 470, 481, 516, 612, 619, 644, 737, 797, 802]}, "dispersion_cm-1": {"(ζ, 0, 0)": {"ζ = 0": [0, 0, 0, 64, 77, 80, 82, 83, 83, 91, 96, 100, 104, 109, 111, 119, 119, 135, 155, 200, 214, 225, 249, 254, 276, 276, 291, 291, 317, 346, 346, 386, 386, 393, 401, 405, 476, 507, 537, 611, 611, 618, 743, 804, 818], "ζ = 1/4*": [48, 52, 58, 75, 79, 82, 83, 89, 91, 94, 106, 115, 118, 130, 131, 145, 153, 155, 168, 210, 210, 220, 234, 247, 269, 271, 292, 299, 329, 336, 348, 375, 379, 404, 412, 417, 473, 495, 522, 611, 619, 624, 751, 800, 809], "ζ = 1/2": [50, 68, 72, 72, 77, 79, 81, 83, 88, 102, 134, 135, 136, 141, 145, 167, 180, 180, 183, 195, 201, 212, 238, 249, 259, 299, 300, 309, 325, 330, 340, 369, 370, 414, 420, 426, 469, 481, 509, 611, 619, 633, 762, 794, 799]}, "(ζ, ζ, 0)": {"ζ = 0": [0, 0, 0, 64, 77, 80, 82, 83, 83, 91, 96, 100, 104, 109, 111, 119, 119, 135, 155, 200, 214, 225, 249, 254, 276, 276, 291, 291, 317, 346, 346, 386, 386, 393, 401, 405, 476, 507, 537, 611, 611, 618, 743, 804, 818], "ζ = 1/3*": [69, 69, 73, 75, 75, 84, 87, 92, 92, 110, 113, 113, 140, 140, 146, 180, 184, 184, 195, 206, 206, 210, 246, 246, 270, 299, 299, 312, 334, 334, 334, 352, 352, 420, 420, 427, 465, 495, 495, 612, 612, 637, 768, 794, 794], "ζ = 1/2": [50, 68, 72, 72, 77, 79, 81, 83, 88, 102, 134, 135, 136, 141, 145, 167, 180, 180, 183, 195, 201, 212, 238, 249, 259, 299, 300, 309, 325, 330, 340, 369, 370, 414, 420, 426, 469, 481, 509, 611, 619, 633, 762, 794, 799]}, "(0, 0, ζ)": {"ζ = 0": [0, 0, 0, 64, 77, 77, 80, 83, 83, 94, 96, 96, 100, 109, 109, 119, 119, 140, 155, 155, 214, 214, 225, 249, 276, 276, 292, 292, 311, 346, 346, 386, 386, 393, 401, 409, 476, 476, 611, 611, 618, 618, 683, 818, 820], "ζ = 1/4*": [-22, 29, 29, 43, 43, 61, 78, 78, 88, 97, 97, 98, 105, 105, 122, 132, 132, 141, 165, 165, 224, 227, 230, 230, 254, 254, 304, 304, 320, 339, 339, 388, 388, 390, 397, 416, 476, 476, 609, 609, 621, 621, 683, 812, 825], "ζ = 1/2": [-56, -54, -54, 63, 63, 67, 67, 78, 98, 98, 101, 105, 112, 112, 134, 134, 134, 153, 175, 175, 195, 222, 239, 239, 250, 250, 300, 300, 328, 336, 336, 383, 390, 390, 402, 418, 475, 475, 607, 607, 622, 622, 684, 808, 827]}}, "density_of_states": {"bin_width_cm-1": 50, "percent_of_modes": [1, 20, 12, 10, 8, 8, 9, 5, 6, 4, 2, 0, 7, 0, 1, 3, 2], "percent_imaginary": 0.3}, "mean_frequency_cm-1": null, "zero_point_energy_meV_per_atom": null, "vibrational_entropy_J_per_K_mol_atoms": null, "isochoric_heat_capacity_J_per_K_mol_atoms": null}, "measured": ["Measured: highest zone-centre phonon 820.5 cm⁻¹ (powder, 295 K, Raman)."], "structure": {"cell": {"a": 5.913, "c": 7.303}, "sites": [["Ba", "1a", 0, 0, 0], ["Ba", "2d", "1/3", "2/3", 0.3271], ["Ca", "1b", 0, 0, 0.5], ["Nb", "2d", "1/3", "2/3", 0.8295], ["O", "3e", 0.5, 0, 0], ["O", "6i", 0.177, 0.823, 0.6867]], "relaxed_in": "r²SCAN", "starting_structure": "a calculated one from the Materials Project"}, "ground_state": {"method": "r²SCAN", "program": "our DFT code", "energy_above_hull_meV_per_atom": 0, "magnetic_order": "none"}, "notes_on_the_results": {"notes": ["There are imaginary modes at 1 of the 4 wavevectors that were calculated. The lowest calculated mode is 56i cm⁻¹ at A. It has 100% of its kinetic energy on O, and moves the atoms mostly perpendicular to c. O moves furthest. So the crystal would distort at 0 K, unless zero-point motion prevents it. Heat can make such a structure stable, which harmonic phonons can't show.", "The sums over the modes don't count as values, since they need every mode to be real. With every imaginary mode, which is 0.3% of all, taken as a real one of the same size, the sums over the zone give a mean frequency of 289 cm⁻¹, a zero-point energy of 53.7 meV per atom, and at 298 K an entropy of 26.0 and a heat capacity of 20.5 J/(K·mol of atoms). The lowest gap in the spectrum runs from 433 to 465 cm⁻¹."]}, "run_times": {"this_property": ["Our DFT code, r²SCAN single point (15 atoms, 144 k-points): 18 s on 4 vCPUs (AMD EPYC).", "Our DFT code, r²SCAN single point, 52 runs: from 11 s (15 atoms, 144 k-points) to 29 s (30 atoms, 72 k-points) on 16 vCPUs (AMD EPYC), summing to 18 min.", "Our DFT code, r²SCAN DFPT permittivity and Born charges with their ground state (15 atoms, 4×4×4 k-mesh, further k-points of its own for the field's response): 19 s on 16 vCPUs (AMD EPYC).", "phonopy, phonon spectrum and thermal properties from given force constants (15 atoms): 4 s on 4 vCPUs (AMD EPYC).", "phonopy, phonon density of states from given force constants (15 atoms): 2 s on 4 vCPUs (AMD EPYC).", "phonopy, phonon dispersion from given force constants (15 atoms): 2 s on 4 vCPUs (AMD EPYC).", "Together these used 4.8 vCPU-hours."]}}